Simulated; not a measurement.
{"formula": "Mn5Ti(PO4)6", "space_group": "P1", "property": "refractive index and optical absorption", "method": {"name": "r²SCAN+U by independent particles, moved to HSE06's gap, without excitons, local fields, phonons or spin–orbit coupling", "program": "dft", "known_error": "We have no test on magnets, and in our tests on 54 other crystals with direct gaps over 1.2 eV, it missed the refractive index measured below the gap by 3% on average."}, "notes": ["The onsets share the error of HSE06's gap. In our tests on 44 magnetic insulators of 3d metals, HSE06 missed the measured gap, mostly an edge of absorption, by 0.7 eV on average, and was usually too wide.", "Coordinates of k are in the reciprocal axes of the conventional cell.", "The remaining notes are on the crystal's structure and ground state.", "In our tests on oxides of divalent Mn or Ni, the gap in r²SCAN with a U was mostly too narrow, by up to 1.8 eV.", "r²SCAN+U can choose the wrong magnetic order, or give one to a crystal that really has none.", "With a U, an order of the d orbitals can distort a crystal far more than it really does."], "caution": "Some of these results are doubtful; see the notes after them.", "structure": {"cell": {"a": 8.373, "b": 8.446, "c": 8.545, "alpha": 119.58, "beta": 118.69, "gamma": 90}, "sites": [["Mn", "1a", 0, 0, 0], ["Mn", "1a", 0.0652, 0.3504, 0.7041], ["Mn", "1a", 0.4298, 0.1433, 0.2924], ["Mn", "1a", 0.4994, 0.4967, 0.994], ["Mn", "1a", 0.5687, 0.8532, 0.7124], ["Ti", "1a", 0.9336, 0.6379, 0.2864], ["P", "1a", 0.241, 0.7403, 0.78], ["P", "1a", 0.2524, 0.0391, 0.5031], ["P", "1a", 0.267, 0.4626, 0.2202], ["P", "1a", 0.7413, 0.2386, 0.1962], ["P", "1a", 0.7455, 0.9572, 0.4983], ["P", "1a", 0.7487, 0.5419, 0.7929], ["O", "1a", 0.0711, 0.667, 0.5518], ["O", "1a", 0.0732, 0.8801, 0.3917], ["O", "1a", 0.0784, 0.5039, 0.1877], ["O", "1a", 0.2073, 0.8984, 0.9403], ["O", "1a", 0.2361, 0.0475, 0.32], ["O", "1a", 0.2424, 0.268, 0.1962], ["O", "1a", 0.2584, 0.5739, 0.811], ["O", "1a", 0.2614, 0.2327, 0.6757], ["O", "1a", 0.2918, 0.4455, 0.0486], ["O", "1a", 0.4306, 0.8069, 0.8115], ["O", "1a", 0.4346, 0.0013, 0.6258], ["O", "1a", 0.4389, 0.6224, 0.4413], ["O", "1a", 0.5571, 0.1875, 0.1779], ["O", "1a", 0.5636, 0.9874, 0.3662], ["O", "1a", 0.5684, 0.3861, 0.5947], ["O", "1a", 0.7346, 0.4059, 0.1647], ["O", "1a", 0.7429, 0.7611, 0.3341], ["O", "1a", 0.7478, 0.577, 0.9894], ["O", "1a", 0.7499, 0.0717, 0.007], ["O", "1a", 0.7535, 0.94, 0.6754], ["O", "1a", 0.76, 0.7385, 0.8157], ["O", "1a", 0.9229, 0.2851, 0.3974], ["O", "1a", 0.9279, 0.1181, 0.6262], ["O", "1a", 0.9342, 0.5078, 0.813]], "relaxed_in": "r²SCAN+U (U = 1.7 eV on Mn and 1.4 eV on Ti)", "starting_structure": "a calculated one from the Materials Project"}, "values": {"refractive_index_at_long_wavelengths": 1.94, "electronic_permittivity": 3.75, "refractive_index_at_589_nm": 2.4, "refractive_index_at_589_nm_by_polarisation": {"at 11° from b": 2.13, "at 11° from a": 2.26, "nearly perpendicular to the ab plane": 2.75}, "birefringence_at_long_wavelengths": 0.066, "birefringence_at_589_nm": 0.616, "abbe_number": null, "onset_of_direct_absorption_at_1_per_μm_eV": 2.06, "onset_above_band_gap_eV": 0.14, "onset_of_direct_absorption_at_10_per_μm_eV": 2.27, "direct_absorption_at_589_nm_per_μm": 3.6, "efficiency_of_an_ideal_solar_cell_0.5_μm_thick_by_direct_absorption_percent": 20.2}, "ground_state": {"method": "r²SCAN+U", "program": "dft", "energy_above_hull_meV_per_atom": 37, "magnetic_order": "ferrimagnetic"}, "notes_on_the_results": {"notes": ["Every transition is moved up by 1.16 eV, which makes the least direct gap 1.99 eV, as in HSE06. The band gap in HSE06 is 1.92 eV, and without phonons nothing is absorbed between the two.", "The transition across r²SCAN+U's least direct gap, at the zone-boundary point k = (0, 0, 0.5), is weak: its Kane energy 2|p|²/m is 0.02 eV, as a mean over polarisations. No transition at that point up to 3.0 eV higher has a mean Kane energy of 1 eV.", "The polarisations' onsets lie close together: their spread, from where one reaches 1 per μm to where all do, is 0.06 eV.", "Up to 9 eV, the mean ε₂, smoothed by 0.1 eV, has peaks of 1.9 at 2.4 eV, 2.3 at 5.8 eV and 2.1 at 6.3 eV.", "Light of 589 nm lies above the direct gap, so the index there is the real part of a complex one, which we haven't tested and which can change fast with the wavelength. The mean index doesn't rise from 656 nm to 486, where it is 2.14 and 2.02, so it has no Abbe number.", "Sunlight (AM1.5G) offers 16.5 mA/cm² above the band gap of 1.92 eV, of which a film 500 nm thick on a mirror, with no reflection at its front, absorbs 13.6 by direct transitions. With only the radiative loss of a perfect absorber with that gap, a film's efficiency would be 20.2%. That is as uncertain as the absorption near the edge.", "The shift exceeds the gap that it corrects, so the strength of the absorption near the edge is uncertain. Where that absorption is strong, the index is uncertain too, even at long wavelengths. In a magnet one shift for all transitions is crude, and those within an ion's own shell, which colour many such crystals, are missing.", "The remaining notes are on the crystal's structure and ground state.", "The crystal's relaxation began in space group R3 with 36 atoms in the primitive cell, and didn't keep that symmetry."]}, "run_times": {"this_property": ["HSE06 single point with band energies (36 atoms, 3×3×3 k-mesh, bands at 9 k-points, spin-polarised): 2.0 min on 32 vCPUs (AMD EPYC).", "r²SCAN+U single point with independent-particle optics (36 atoms, 144 k-points, 72-point k-mesh for the optics, 266 bands, k·p interpolation between the k-points, spin-polarised): 6.1 min on 16 vCPUs (AMD EPYC).", "r²SCAN+U single point with independent-particle optics (36 atoms, 144 k-points, 1 k-point for the optics, 75 empty bands, spin-polarised): 5.0 min on 16 vCPUs (AMD EPYC).", "Together these used 4.0 vCPU-hours."]}}